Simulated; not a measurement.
{"formula": "GaNbO4", "space_group": "Pnc2", "property": "infrared spectrum", "method": {"name": "r²SCAN, from the harmonic vibrations at Γ and the Born charges", "program": "dft", "known_error": "In our tests of r²SCAN on 200 measured infrared and Raman lines of 41 crystals, half of the frequencies were within 1.6% and nine in ten within 7%, soft ones worst, but no intensity was compared with a measurement."}, "notes": ["By symmetry, the optical modes are 8A2, seen in Raman spectra alone; and 7A1 + 9B1 + 9B2, seen in both Raman and infrared spectra.", "Only a few kinds of bond are examined in naming a mode's motion, so it may also stretch others.", "The lines are at their harmonic, transverse frequencies. Stability away from Γ wasn't calculated. Intensities are areas, averaged over directions and for a mole of the formula as it's written. A relative one has the largest as 100, and is null where symmetry forbids the line. Brackets give the direction of the field that is absorbed. Only the main shares of the kinetic energy are given.", "The remaining notes are on the crystal's structure and ground state.", "In a wide-gap oxide of Ti, V, Nb, Ta, Mo or W, the gap in r²SCAN is typically 0 to 15% below the measured edge of absorption, by our tests."], "values": {"infrared_active_lines": 25, "strongest_line_cm-1": 540, "its_intensity_km_per_mol": 1130, "total_intensity_km_per_mol": 7748, "highest_polar_longitudinal_frequency_cm-1": 851, "lines": [{"frequency_cm-1": 119, "symmetry": "B1 (∥ a)", "relative_intensity": 19, "raman_active": true, "kinetic_energy": "Ga 62%, Nb 29%"}, {"frequency_cm-1": 145, "symmetry": "A1 (∥ c)", "relative_intensity": 0, "raman_active": true, "kinetic_energy": "Ga 53%, Nb 37%"}, {"frequency_cm-1": 176, "symmetry": "B2 (∥ b)", "relative_intensity": 0, "raman_active": true, "kinetic_energy": "Ga 63%, Nb 34%"}, {"frequency_cm-1": 186, "symmetry": "B1 (∥ a)", "relative_intensity": 0, "raman_active": true, "kinetic_energy": "O 76%"}, {"frequency_cm-1": 199, "symmetry": "A2", "relative_intensity": null, "raman_active": true, "kinetic_energy": "Ga 73%, Nb 17%"}, {"frequency_cm-1": 204, "symmetry": "B2 (∥ b)", "relative_intensity": 14, "raman_active": true, "kinetic_energy": "Nb 63%, Ga 24%"}, {"frequency_cm-1": 208, "symmetry": "B2 (∥ b)", "relative_intensity": 66, "raman_active": true, "kinetic_energy": "O 76%, Nb 19%"}, {"frequency_cm-1": 224, "symmetry": "B1 (∥ a)", "relative_intensity": 19, "raman_active": true, "kinetic_energy": "O 85%"}, {"frequency_cm-1": 256, "symmetry": "A2", "relative_intensity": null, "raman_active": true, "kinetic_energy": "Nb 56%, Ga 22%, O 21%"}, {"frequency_cm-1": 265, "symmetry": "B2 (∥ b)", "relative_intensity": 1, "raman_active": true, "kinetic_energy": "Ga 68%, Nb 24%"}, {"frequency_cm-1": 269, "symmetry": "A1 (∥ c)", "relative_intensity": 65, "raman_active": true, "kinetic_energy": "O 82%, Ga 15%"}, {"frequency_cm-1": 276, "symmetry": "B1 (∥ a)", "relative_intensity": 30, "raman_active": true, "kinetic_energy": "O 64%, Nb 34%"}, {"frequency_cm-1": 326, "symmetry": "A1 (∥ c)", "relative_intensity": 30, "raman_active": true, "kinetic_energy": "O 88%"}, {"frequency_cm-1": 332, "symmetry": "A2", "relative_intensity": null, "raman_active": true, "kinetic_energy": "O 86%"}, {"frequency_cm-1": 340, "symmetry": "B2 (∥ b)", "relative_intensity": 1, "raman_active": true, "kinetic_energy": "O 97%"}, {"frequency_cm-1": 357, "symmetry": "B1 (∥ a)", "relative_intensity": 14, "raman_active": true, "kinetic_energy": "Ga 48%, O 30%, Nb 22%"}, {"frequency_cm-1": 370, "symmetry": "B1 (∥ a)", "relative_intensity": 0, "raman_active": true, "kinetic_energy": "O 75%", "motion": "stretches Ga–O"}, {"frequency_cm-1": 412, "symmetry": "A2", "relative_intensity": null, "raman_active": true, "kinetic_energy": "O 96%"}, {"frequency_cm-1": 417, "symmetry": "A1 (∥ c)", "relative_intensity": 15, "raman_active": true, "kinetic_energy": "O 99%", "motion": "stretches Ga–O"}, {"frequency_cm-1": 432, "symmetry": "B1 (∥ a)", "relative_intensity": 19, "raman_active": true, "kinetic_energy": "O 68%, Nb 16%, Ga 16%", "motion": "stretches Ga–O"}, {"frequency_cm-1": 451, "symmetry": "A1 (∥ c)", "relative_intensity": 24, "raman_active": true, "kinetic_energy": "O 98%", "motion": "stretches Nb–O"}, {"frequency_cm-1": 458, "symmetry": "A2", "relative_intensity": null, "raman_active": true, "kinetic_energy": "O 97%", "motion": "stretches Ga–O"}, {"frequency_cm-1": 459, "symmetry": "B2 (∥ b)", "relative_intensity": 69, "raman_active": true, "kinetic_energy": "O 91%", "motion": "stretches Nb–O"}, {"frequency_cm-1": 490, "symmetry": "B2 (∥ b)", "relative_intensity": 55, "raman_active": true, "kinetic_energy": "O 91%", "motion": "stretches Ga–O"}, {"frequency_cm-1": 501, "symmetry": "B2 (∥ b)", "relative_intensity": 32, "raman_active": true, "kinetic_energy": "O 97%", "motion": "stretches Ga–O"}, {"frequency_cm-1": 540, "symmetry": "B1 (∥ a)", "relative_intensity": 100, "raman_active": true, "kinetic_energy": "O 79%, Nb 19%", "motion": "stretches Nb–O"}, {"frequency_cm-1": 571, "symmetry": "A2", "relative_intensity": null, "raman_active": true, "kinetic_energy": "O 99%", "motion": "stretches Ga–O"}, {"frequency_cm-1": 613, "symmetry": "A1 (∥ c)", "relative_intensity": 42, "raman_active": true, "kinetic_energy": "O 96%", "motion": "stretches Nb–O"}, {"frequency_cm-1": 639, "symmetry": "A2", "relative_intensity": null, "raman_active": true, "kinetic_energy": "O 92%", "motion": "stretches Nb–O"}, {"frequency_cm-1": 678, "symmetry": "B2 (∥ b)", "relative_intensity": 44, "raman_active": true, "kinetic_energy": "O 96%", "motion": "stretches Nb–O and Ga–O"}, {"frequency_cm-1": 741, "symmetry": "A1 (∥ c)", "relative_intensity": 13, "raman_active": true, "kinetic_energy": "O 100%", "motion": "stretches Nb–O and Ga–O"}, {"frequency_cm-1": 741, "symmetry": "B1 (∥ a)", "relative_intensity": 12, "raman_active": true, "kinetic_energy": "O 86%", "motion": "stretches Nb–O"}, {"frequency_cm-1": 854, "symmetry": "A2", "relative_intensity": null, "raman_active": true, "kinetic_energy": "O 97%", "motion": "stretches Nb–O"}]}, "structure": {"cell": {"a": 4.913, "b": 4.657, "c": 5.58}, "sites": [["Ga", "2a", 0, 0, 0], ["Nb", "2b", 0.5, 0, 0.3658], ["O", "4c", 0.1809, 0.2295, 0.2783], ["O", "4c", 0.3248, 0.7241, 0.5569]], "relaxed_in": "r²SCAN", "starting_structure": "a calculated one from the Alexandria database"}, "ground_state": {"method": "r²SCAN", "program": "dft", "energy_above_hull_meV_per_atom": 22, "magnetic_order": "none"}, "notes_on_the_results": {"notes": ["The Born charges, as means over directions and each element's atoms, are 3.83 for Ga, 6.29 for Nb and −2.53 for O. A line's dipole needn't follow from the mean Born charges, since their principal values run from −4.66 to −1.21 for O.", "The remaining notes are on the crystal's structure and ground state.", "The crystal lies 22 meV per atom above another structure of this formula, one from the Materials Project in space group C2/m."]}, "run_times": {"this_property": ["r²SCAN DFPT Γ-point phonons, permittivity and Born charges with their ground state (12 atoms, 72 k-points, further k-points of its own for the field's response): 25 s on 16 vCPUs (AMD EPYC)."]}}